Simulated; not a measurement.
{"formula": "SrMgAu4Zn2", "space_group": "R-3m", "property": "relaxed structure and formation energy", "method": {"name": "r²SCAN", "program": "dft", "known_error": "On alloys and other crystals with few anions or none in our tests, it missed measured formation enthalpies by 0.05 eV per atom and volumes by 1.5% on average. Its competing phases and elements may have used any of our builds. Put on one zero, their energies agreed within 0.13 meV per atom in nine of ten, but about one magnetic run in fifty ended in another state."}, "notes": ["A learned potential took the relaxation's first steps, and DFT finished it. No distortion of lower symmetry was looked for, except any that an order of spins or orbitals brings, so the crystal may be unstable against one.", "The values with spin–orbit coupling rest on a further run, with no atom moved. All the others leave it out.", "The hull is built from a list of measured and predicted phases of these elements, in the same method. Most of those were relaxed by a learned potential and then loosely by DFT, which in a few left the potential's cell as it was.", "In our tests the cohesive energies of 22 transition metals missed by 0.4 eV per atom on average, and a compound carries its elements' errors in proportion.", "The states at the Fermi level are averaged over about 0.1 eV.", "A label such as Au1 counts that element's sites, in the structure's order.", "The formation energy is relative to fcc Sr (ferromagnetic in r²SCAN, unlike the real metal; the moments lower that metal by about 8 meV per Sr atom), hcp Mg, fcc Au and hcp Zn.", "Our list of phases has no other structure of this formula, so none was compared."], "values": {"formation_energy_eV_per_atom": -0.48, "energy_above_hull_meV_per_atom": 89, "cohesive_energy_eV_per_atom": 3.0, "band_gap_eV": 0.0, "states_at_fermi_level_per_eV_per_atom": 0.34, "unenhanced_sommerfeld_coefficient_mJ_per_K2_per_mol_of_atoms": 0.8, "density_g_per_cm3": 10.74, "volume_Å3_per_atom": 19.92, "magnetic_order": "none", "formation_energy_with_spin_orbit_eV_per_atom": -0.484, "band_gap_with_spin_orbit_eV": 0.0, "states_at_fermi_level_with_spin_orbit_per_eV_per_atom": 0.34, "dimensions_of_bonding": 3, "is_polar": false, "nearest_neighbours_Å": {"Mg–Au": 2.65, "Au–Zn": 2.68, "Sr–Au": 3.23}, "neighbours": {"Sr": "8 Au (6 at 3.23 and 2 at 3.55 Å) and 6 Zn at 3.69 Å", "Mg": "8 Au (2 at 2.65 and 6 at 2.79 Å) [cube]", "Au1": "4 Zn (3 at 2.75 and 1 at 2.97 Å), 3 Mg at 2.79 Å, 6 Au (3 at 3.06 and 3 at 3.30 Å) and 1 Sr at 3.55 Å", "Au2": "1 Mg at 2.65 Å, 3 Zn at 2.68 Å, 3 Au at 3.06 Å and 3 Sr at 3.23 Å", "Zn": "7 Au (3 at 2.68, 3 at 2.75 and 1 at 2.97 Å), 3 Mg at 3.24 Å and 3 Sr at 3.69 Å"}, "lowest_mixture_of_other_formulas": [{"formula": "Sr2Au6Zn3", "space_group": "R-3c", "share_of_atoms": 0.602, "formation_energy_eV_per_atom": -0.593, "structure_is_from": "the Materials Project"}, {"formula": "MgAu", "space_group": "Pm-3m", "share_of_atoms": 0.25, "formation_energy_eV_per_atom": -0.61, "structure_is_from": "the Materials Project"}, {"formula": "SrAu4Zn9", "space_group": "I4/mcm", "share_of_atoms": 0.109, "formation_energy_eV_per_atom": -0.346, "structure_is_by_analogy": true}, {"formula": "SrAu2Zn2", "space_group": "I4/mmm", "share_of_atoms": 0.039, "formation_energy_eV_per_atom": -0.558, "structure_is_from": "OQMD"}], "energy_above_that_mixture_meV_per_atom": 89}, "structure": {"cell": {"a": 4.485, "c": 27.445}, "sites": [["Sr", "3a", 0, 0, 0], ["Mg", "3b", 0, 0, 0.5], ["Au", "6c", 0, 0, 0.1293], ["Au", "6c", 0, 0, 0.4034], ["Zn", "6c", 0, 0, 0.2376]], "relaxed_in": "r²SCAN", "before_relaxation": {"source": "a calculated one from the Alexandria database", "space_group": "R-3m", "cell": {"a": 4.542, "c": 27.516}, "sites": [["Sr", "3a", 0, 0, 0], ["Mg", "3b", 0, 0, 0.5], ["Au", "6c", 0, 0, 0.1327], ["Au", "6c", 0, 0, 0.4023], ["Zn", "6c", 0, 0, 0.2387]]}}, "notes_on_the_results": {"notes": ["No lower state came from starting with parallel spins."]}, "run_times": {"relaxation_and_ground_state": ["The learned potential PET-MAD, first guess at the structure, which DFT may not use (8 atoms): 11 s on 4 vCPUs (Intel Xeon).", "r²SCAN single point, 5 runs (8 atoms): from 8 s (256 k-points, light settings) to 22 s (722 k-points) on 4 vCPUs, summing to 73 s.", "r²SCAN relaxation (8 atoms, 338 k-points, 6 steps): 10 s on 16 vCPUs (AMD EPYC).", "r²SCAN single point with band energies (8 atoms, 338 k-points, bands at 156 k-points): 9 s on 16 vCPUs (AMD EPYC).", "r²SCAN single point with density of states (8 atoms, 196 k-points, 1,568-point k-mesh for the density of states): 10 s on 16 vCPUs (AMD EPYC).", "r²SCAN+SOC single point with density of states (8 atoms, 196 k-points, 1,568-point k-mesh for the density of states): 20 s on 16 vCPUs (AMD EPYC).", "Together these used 19 vCPU-minutes."]}}